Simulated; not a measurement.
{"title": "First ligand exchange, on α-cristobalite SiO₂(101) with 4.9 single silanols per nm²: MnCp₂ binds at O–H and loses Cp as CpH", "sort": "first ligand exchange", "process": "Steps of this sort occur in a precursor's half-cycle of atomic layer deposition. These molecules and this surface are one of many combinations that were calculated for comparison, and need not be a working process.", "equation": "O–H* + MnCp₂ → O–Mn(C₅H₅)* + CpH", "notation": "A star marks what is bound to the surface. Cp is cyclopentadienyl.", "surface": "α-cristobalite SiO₂(101) with 4.9 single silanols per nm²", "molecules": ["MnCp₂, bis(cyclopentadienyl)manganese", "CpH, cyclopentadiene"], "series": [{"series": "on several surfaces: MnCp₂ binds at X–H and loses Cp as CpH", "what_changes": "the surface", "here": "α-cristobalite SiO₂(101) with 4.9 single silanols per nm²"}, {"series": "on α-cristobalite SiO₂(101) with 4.9 single silanols per nm²: M(C₅H₅)₂ binds at O–H and loses Cp as CpH", "what_changes": "the central atom M", "here": "Mn"}, {"series": "on α-cristobalite SiO₂(101) with 4.9 single silanols per nm²: MnL₂ binds at O–H and loses L as HL", "what_changes": "the ligand L", "here": "Cp"}], "method": {"slab": "The slab was cut from the bulk crystal, with two sheets of tetrahedra. Its lowest layers are held at the bulk's places, and their cut bonds are capped with H. Its top was annealed with the learned potential PET-MAD-S 1.6, and r²SCAN+rVV10 then chose among several forms. The cell has r²SCAN+rVV10's own lattice constants. For this record DFT relaxed all but the 40 held atoms of the slab's 112 (Si₃₂H₁₆O₆₄), in a periodic cell of 12.86 by 12.86 Å at 99° (1.63 nm²) that is 25 Å high.", "dft": "Plane-wave PAW DFT in our DFT code, with a cutoff of 540 eV (around which the plane waves fade out), the Γ point alone, Gaussian smearing of 0.01 eV and a dipole correction. Each gas is one molecule in a box, at the same cutoff. Structures were converged on r²SCAN+rVV10's own forces, to 0.03 eV/Å unless a doubt says otherwise, by our optimiser, in which a learned potential only chooses the next point. Each energy is then a single point with a search for lower electronic states, magnetic ones included. The values in HSE06-D3(BJ), rev-vdW-DF2 and RPBE are such single points on r²SCAN+rVV10's structures, and not those methods' own minima or saddles. RPBE has no dispersion term, so can put a state that dispersion binds, as it does a large adsorbed molecule, far too high.", "search": "Paths were searched with the potential PET-MAD (PET-MAD-S 1.6, learned from r²SCAN without spin), with D3(BJ) added. From 16 choices of reacting atoms it relaxed 249 poses with the bonds half made, tried to climb from 34 of them to saddles, and drove the bonds from 20 other starts, and found 30 paths, repeats included. The choices were of these sorts: at an OH bonded to one Si, with that group's own hydrogen; at an OH bonded to one Si, with the proton of a neighbour, an OH bonded to one Si; at an OH bonded to one Si, with that group's own hydrogen, from a start that also touches an OH bonded to one Si. A second learned potential made 192 further searches for saddles and relaxed 200 poses of the adsorbed gas. The path that is given began as the second potential's proposal. 8 of the lowest paths were then tried in DFT. The record gives one that runs downhill from the gas if there is one, and otherwise the lowest, preferring those without side reactions. Each saddle has a negative curvature in DFT, and was followed down on both sides. A lower path, or another reaction altogether, may exist. Any barrier between the gas and the path's start wasn't searched for in DFT.", "clusters": "A value “on a cluster” is the slab's in HSE06-D3(BJ), plus the named method's less HSE06-D3(BJ)'s on C10H14MnOSi, which is cut from each structure around the reacting atoms, with H on its 3 cut bonds. A gas is its own cluster. Those runs are our DFT code's, all-electron and scalar-relativistic, with the functionals in x2c-TZVPPall with added diffuse functions, and with no counterpoise correction. Whatever the cluster leaves out, such as most of a molecule's binding by dispersion, stays the hybrid's.", "zero_point_terms": "They are harmonic, from the vibrations of 14 atoms at and around the reacting bonds, with all the others held. Each is for r²SCAN+rVV10's own states, and needn't suit a method whose value is between others. None is given for a value whose free molecule isn't wholly among those atoms."}, "known_errors": ["This sort of step missed our check against measurements. Against 4 measured apparent activation energies, of silanes with silica's OH and of water with Al–CH₃, with zero-point terms added, r²SCAN+rVV10 was off by 0.27 eV on average (31% of their mean size), and too low in 2. On the same structures the error was 0.26 eV (30%) in HSE06-D3(BJ), 0.28 eV (33%) in rev-vdW-DF2, 0.48 eV (56%) in RPBE. Of 5 differences over 0.3 eV between those cases, r²SCAN+rVV10 had the right sign in 3, and was off by 0.45 eV (55%) on average. One reference was measured in supercritical CO₂, and one is our slope through two measured rates. No barrier of a metal precursor, or on a nitride, was checked. As a rough test of energies, one molecule's ligand exchanges in r²SCAN+rVV10 released this share of a whole cycle's measured heat, which includes the film's condensation: 72% for Al₂O₃.", "In 97 random steps of this kind, searched with one potential, a second search with twice the tries found a path more than 0.1 eV lower, or one with no barrier, in 16, where barriers averaged 0.9 eV. Three slower ones hadn't ended, and neither search can find a mechanism that wasn't among its routes.", "On our structures, mostly of non-metals, VASP's single points repeated 133 of r²SCAN+rVV10's barriers to 0.008 eV on average (1% of their mean size), and 159 reaction energies to 0.012 eV (1%). A finer k-mesh moved such values by under 0.01 eV on average (under 1%), and by 0.17 eV at most.", "Energies are electronic ones, extrapolated to no smearing, with no zero-point, thermal or entropy terms and no spin–orbit coupling. They hold for this slab and coverage, and the slab's size wasn't varied for this case."], "doubts": ["Some of these results are doubtful; see the notes after them."], "reacting_bonds": {"site_and_mechanism": "at an OH bonded to one Si, with that group's own hydrogen", "bonds_to_form": ["H109–C124", "Mn113–O105"], "bonds_to_break": ["O105–H109"], "bonds_free_to_break_or_stay": ["Mn113–C124", "Mn113–C125", "Mn113–C126", "Mn113–C127", "Mn113–C128"]}, "outcome": "One saddle was found on the path. The path's largest rise is from the adsorbed complex to the products apart.", "values": [{"quantity": "barrier", "definition": "The energy of the saddle less that of the adsorbed complex. The path itself starts 0.29 eV above the latter, and no barrier between those two was calculated.", "eV": null}, {"quantity": "saddle's energy from the gas", "definition": "The energy of the saddle less that of the reactants apart. It's negative where the saddle lies below the gas's level.", "eV": {"r²SCAN+rVV10": -0.45, "HSE06-D3(BJ)": -0.52, "rev-vdW-DF2": -0.31, "RPBE": 0.72, "ωB97M-V on a cluster": null}, "agreement": "The slab's 3 methods with dispersion agree on the sign, and span 0.21 eV, or 47% of r²SCAN+rVV10's value. RPBE, without dispersion, has the opposite sign to r²SCAN+rVV10."}, {"quantity": "reverse barrier", "definition": "The energy of the saddle less that of the path's end.", "eV": {"r²SCAN+rVV10": 0.59, "HSE06-D3(BJ)": 0.6, "rev-vdW-DF2": 0.61, "RPBE": 0.7, "ωB97M-V on a cluster": null}, "agreement": "The slab's 3 methods with dispersion span 0.02 eV, or 3% of r²SCAN+rVV10's value.", "zero_point_term_to_add_eV": {"r²SCAN+rVV10": -0.13}}, {"quantity": "largest rise", "definition": "Each method's own largest rise from one state to a later one, between the reactants and the products, among the states that it calculated. In r²SCAN+rVV10 it's from the adsorbed complex to the products apart.", "eV": null}, {"quantity": "adsorption energy", "definition": "The energy of the adsorbed complex less that of the reactants apart. It's negative where the gas binds, before it reacts. Only places near the reacting sites were searched.", "eV": null}, {"quantity": "reaction energy", "definition": "The energy of the products apart less that of the reactants apart. It's negative where the step releases energy. The surface after was relaxed from this path's end, and may not be in its lowest form.", "eV": {"r²SCAN+rVV10": -0.36, "HSE06-D3(BJ)": -0.49, "rev-vdW-DF2": -0.34, "RPBE": -0.02, "ωB97M-V on a cluster": null}, "agreement": "The slab's 3 methods with dispersion agree on the sign, and span 0.15 eV, or 42% of r²SCAN+rVV10's value."}, {"quantity": "reaction energy to the lowest product found", "definition": "The same equation's energy, to the lowest product of a separate search over sites and conformers, which a learned potential proposed and DFT relaxed. No path to that product was calculated. This case's series take this value. Its route or site, before it relaxed: at an OH bonded to one Si, with that group's own hydrogen, from a start that also touches an OH bonded to one Si. In it O98 is bonded to Si74 and Mn113; O105 is bonded to H109, Si81 and Mn113; Mn113 is bonded to O98, O105, C118, C114, C117, C115 and C116.", "eV": {"r²SCAN+rVV10": -0.57, "HSE06-D3(BJ)": -0.69, "rev-vdW-DF2": -0.53, "RPBE": -0.27}, "agreement": "The slab's 3 methods with dispersion agree on the sign, and span 0.16 eV, or 28% of r²SCAN+rVV10's value. RPBE, without dispersion, has the same sign as r²SCAN+rVV10."}, {"quantity": "reaction energy before anything leaves", "definition": "The energy of the path's end less that of the reactants apart.", "eV": {"r²SCAN+rVV10": -1.04, "HSE06-D3(BJ)": -1.12, "rev-vdW-DF2": -0.91, "RPBE": 0.02, "ωB97M-V on a cluster": null}, "agreement": "The slab's 3 methods with dispersion agree on the sign, and span 0.21 eV, or 20% of r²SCAN+rVV10's value."}, {"quantity": "desorption energy of what leaves", "definition": "The energy of the products apart less that of the path's end. It includes the surface's relaxation afterwards, and no barrier to it was searched for.", "eV": {"r²SCAN+rVV10": 0.68, "HSE06-D3(BJ)": 0.63, "rev-vdW-DF2": 0.58, "RPBE": -0.04, "ωB97M-V on a cluster": null}, "agreement": "The slab's 3 methods with dispersion agree on the sign, and span 0.10 eV, or 15% of r²SCAN+rVV10's value. RPBE, without dispersion, has the opposite sign to r²SCAN+rVV10.", "zero_point_term_to_add_eV": {"r²SCAN+rVV10": -0.03}}], "rate_constants": {"about": "log₁₀ of rates in s⁻¹ over one saddle at one site, by harmonic transition-state theory. Each takes its method's energies, and r²SCAN+rVV10's quantum vibrations of the atoms that the zero-point terms cover, with those under 50 cm⁻¹ raised to that. The spread is that of the methods with dispersion. It isn't the whole error, since tunnelling, other paths, anharmonic motion and the other atoms' entropy are left out. None is given where a barrier is too low for the theory, or from a molecule that the method binds by under 3kT. They haven't been checked against measurements, and aren't rates of growth or etching.", "tables": [{"of": "Backwards from the path's end over the saddle. The molecule can desorb instead, so this doesn't rank gases by how readily they react.", "rates": [{"celsius": 100, "log10_per_second": {"r²SCAN+rVV10": 6.1, "HSE06-D3(BJ)": 6.0, "rev-vdW-DF2": 5.9, "RPBE": null}, "spread_in_decades": 0.2}, {"celsius": 200, "log10_per_second": {"r²SCAN+rVV10": 7.4, "HSE06-D3(BJ)": 7.3, "rev-vdW-DF2": 7.2, "RPBE": null}, "spread_in_decades": 0.2}, {"celsius": 300, "log10_per_second": {"r²SCAN+rVV10": 8.3, "HSE06-D3(BJ)": 8.2, "rev-vdW-DF2": 8.1, "RPBE": null}, "spread_in_decades": 0.2}, {"celsius": 400, "log10_per_second": {"r²SCAN+rVV10": 8.9, "HSE06-D3(BJ)": 8.8, "rev-vdW-DF2": 8.8, "RPBE": null}, "spread_in_decades": 0.1}]}]}, "notes": ["HSE06-D3(BJ)'s values, and those on a cluster that build on them, are less sure, since the program warned of the arriving gas and the saddle (dispersion reference change).", "ωB97M-V on a cluster gave no energy for the arriving gas, the saddle, the path's end and the surface after the step. A closed shell or a doublet on the cluster can't stand for the slab's spin."], "states": {"about": "All of these are r²SCAN+rVV10's, unless a key names another method. An atom's number is its place in the cell, and a bonded neighbour is any atom within about 1.3 times the sum of the covalent radii, which at a saddle can be a mere contact. Energies count from the surface before the step, with any arriving gas far away. An imaginary wavenumber is from DFT's curvature along a direction that the optimiser's model gave, so its size is a lower limit. Stiff vibrations are the harmonic ones above 1300 cm⁻¹, of the atoms around the reacting bonds alone. Atoms' moments are Hirshfeld's. A slab's gap and edges are those of the whole thin slab at its k-points, surface states and underside included, so they aren't the material's own. Where a molecule has no bound empty level, its LUMO is a state of its box. The dipole is the whole cell's, and is positive where its positive end is on top.", "in_order": [{"state": "the surface before the step", "is": "a minimum", "lengths_Å": {"O105–H109": 0.96}, "stiff_vibrations_per_cm": [3805], "bonded_neighbours_Å": {"O105": "H109 0.96, Si81 1.63", "H109": "O105 0.96"}, "bader_charges_e": {"O105": -1.45, "H109": 0.62}, "gap_eV": {"r²SCAN+rVV10": 6.72, "HSE06-D3(BJ)": 7.77}, "band_edges_from_the_vacuum_eV": {"r²SCAN+rVV10": {"highest_filled": -8.31, "lowest_empty": -1.59}, "HSE06-D3(BJ)": {"highest_filled": -9.17, "lowest_empty": -1.4}}, "dipole_e_Å": -0.08}, {"state": "the arriving gas", "is": "a molecule of MnC₁₀H₁₀", "lengths_Å": {"Mn113–C124": 2.39, "Mn113–C125": 2.3, "Mn113–C126": 2.31, "Mn113–C127": 2.41, "Mn113–C128": 2.45}, "bonded_neighbours_Å": {"Mn113": "10 C at 2.30 to 2.45", "C124": "H129 1.08, C128 1.41, C125 1.42, Mn113 2.39", "C125": "H130 1.08, C124 1.42, C126 1.42, Mn113 2.30", "C126": "H131 1.08, C127 1.42, C125 1.42, Mn113 2.31", "C127": "H132 1.08, C128 1.41, C126 1.42, Mn113 2.41", "C128": "H133 1.08, C127 1.41, C124 1.41, Mn113 2.45"}, "bader_charges_e": {"Mn113": 1.25, "C124": -0.15, "C125": -0.18, "C126": -0.17, "C127": -0.14, "C128": -0.13}, "moments_muB": {"molecule": 5.0, "Mn113": 4.43}, "homo_lumo_gap_eV": {"r²SCAN+rVV10": 1.85, "HSE06-D3(BJ)": 3.33}}, {"state": "the adsorbed complex", "is": "a minimum off the path, the lowest that was found with the gas whole, which may lie at another site", "energy_eV": -1.1, "lengths_Å": {"Mn113–C124": 2.12, "Mn113–C125": 2.17, "Mn113–C126": 2.13, "Mn113–C127": 2.06, "Mn113–C128": 2.06, "Mn113–H102": 2.67, "C116–H111": 2.47}, "bonded_neighbours_Å": {"H102": "O98 0.98", "H111": "O107 0.97", "Mn113": "10 C at 2.06 to 2.17", "C116": "H121 1.08, C115 1.42, C117 1.43, Mn113 2.13", "C124": "H129 1.08, C125 1.42, C128 1.43, Mn113 2.12", "C125": "H130 1.08, C126 1.41, C124 1.42, Mn113 2.17", "C126": "H131 1.08, C125 1.41, C127 1.43, Mn113 2.13", "C127": "H132 1.08, C126 1.43, C128 1.43, Mn113 2.06", "C128": "H133 1.08, C124 1.43, C127 1.43, Mn113 2.06"}, "bader_charges_e": {"H102": 0.6, "H111": 0.62, "Mn113": 0.95, "C116": -0.17, "C124": -0.15, "C125": -0.14, "C126": -0.13, "C127": -0.14, "C128": -0.14, "sum over the atoms from the gas": 0.06}, "moments_muB": {"cell": 1.0, "Mn113": 0.98}, "gap_eV": {"r²SCAN+rVV10": 1.16, "HSE06-D3(BJ)": 3.26}, "dipole_e_Å": 0.27}, {"state": "the path's start", "is": "a minimum", "energy_eV": -0.8, "lengths_Å": {"H109–C124": 2.21, "Mn113–O105": 2.22, "O105–H109": 0.98, "Mn113–C124": 3.27, "Mn113–C125": 2.88, "Mn113–C126": 2.24, "Mn113–C127": 2.32, "Mn113–C128": 2.98}}, {"state": "the saddle", "is": "a saddle", "energy_eV": -0.45, "lengths_Å": {"H109–C124": 1.38, "Mn113–O105": 2.07, "O105–H109": 1.27, "Mn113–C124": 3.12, "Mn113–C125": 2.85, "Mn113–C126": 2.35, "Mn113–C127": 2.4, "Mn113–C128": 2.92}, "angles_deg": {"O105–H109–C124": 162, "Mn113–C124–H109": 49, "H109–O105–Mn113": 92, "C124–Mn113–O105": 56, "C125–Mn113–O105": 74, "C126–Mn113–O105": 101, "C127–Mn113–O105": 98, "C128–Mn113–O105": 71}, "imaginary_wavenumber_per_cm": 1059, "bonded_neighbours_Å": {"O105": "Si81 1.61, Mn113 2.07", "H109": "C124 1.38", "Mn113": "O105 2.07, C116 2.33, C126 2.35, C117 2.36, C115 2.39, C127 2.40, C118 2.44, C114 2.45", "C124": "H129 1.08, H109 1.38, C128 1.44, C125 1.44", "C125": "H130 1.08, C126 1.39, C124 1.44", "C126": "H131 1.08, C125 1.39, C127 1.45, Mn113 2.35", "C127": "H132 1.08, C128 1.39, C126 1.45, Mn113 2.40", "C128": "H133 1.08, C127 1.39, C124 1.44"}, "bader_charges_e": {"O105": -1.51, "H109": 0.45, "Mn113": 1.35, "C124": -0.21, "C125": -0.08, "C126": -0.19, "C127": -0.18, "C128": -0.05}, "moments_muB": {"cell": 5.0, "Mn113": 4.45}, "gap_eV": {"r²SCAN+rVV10": 2.31, "HSE06-D3(BJ)": 3.78}, "dipole_e_Å": 0.19}, {"state": "the path's end", "is": "a minimum", "energy_eV": -1.04, "lengths_Å": {"H109–C124": 1.1, "Mn113–O105": 1.92, "O105–H109": 2.52, "Mn113–C124": 3.35, "Mn113–C125": 3.05, "Mn113–C126": 2.56, "Mn113–C127": 2.53, "Mn113–C128": 3.01}, "bonded_neighbours_Å": {"O105": "Si81 1.59, Mn113 1.92", "H109": "C124 1.10", "Mn113": "O105 1.92, C114 2.32, C115 2.36, C118 2.38, C116 2.44, C117 2.46", "C124": "H109 1.10, H129 1.10, C128 1.49, C125 1.49", "C125": "H130 1.08, C126 1.36, C124 1.49", "C126": "H131 1.08, C125 1.36, C127 1.47", "C127": "H132 1.08, C128 1.36, C126 1.47", "C128": "H133 1.08, C127 1.36, C124 1.49"}, "bader_charges_e": {"O105": -1.56, "H109": 0.11, "Mn113": 1.36, "C124": 0.01, "C125": -0.05, "C126": -0.13, "C127": -0.14, "C128": -0.03}, "moments_muB": {"cell": 5.0, "Mn113": 4.45}, "gap_eV": {"r²SCAN+rVV10": 2.06, "HSE06-D3(BJ)": 3.23}, "dipole_e_Å": 0.61}, {"state": "the surface after the step", "is": "a minimum", "lengths_Å": {"Mn113–O105": 1.9}, "bonded_neighbours_Å": {"O105": "Si81 1.60, Mn113 1.90", "Mn113": "O105 1.90, C115 2.25, C116 2.30, C114 2.30, C117 2.39, C118 2.39"}, "bader_charges_e": {"O105": -1.55, "Mn113": 1.33}, "moments_muB": {"cell": 5.0, "Mn113": 4.56}, "gap_eV": {"r²SCAN+rVV10": 2.67, "HSE06-D3(BJ)": 4.14}, "band_edges_from_the_vacuum_eV": {"r²SCAN+rVV10": {"highest_filled": -5.41, "lowest_empty": -2.74}, "HSE06-D3(BJ)": {"highest_filled": -6.06, "lowest_empty": -1.93}}, "dipole_e_Å": 0.22}, {"state": "the leaving gas", "is": "a molecule of C₅H₆", "lengths_Å": {"H109–C124": 1.1}, "bonded_neighbours_Å": {"H109": "C124 1.10", "C124": "H129 1.10, H109 1.10, C125 1.50, C128 1.50", "C125": "H130 1.08, C126 1.35, C124 1.50", "C126": "H131 1.08, C125 1.35, C127 1.46", "C127": "H132 1.08, C128 1.35, C126 1.46", "C128": "H133 1.08, C127 1.35, C124 1.50"}, "bader_charges_e": {"H109": 0.03, "C124": 0.02, "C125": -0.05, "C126": -0.04, "C127": -0.04, "C128": -0.05}, "homo_lumo_gap_eV": {"r²SCAN+rVV10": 4.15, "HSE06-D3(BJ)": 5.0}}]}, "structures": {"about": "Positions in Å of the reacting groups and the atoms that hold them, with the vacuum along +z. The slab is periodic in its plane, so two bonded atoms may be printed a cell apart. The minima and saddles are r²SCAN+rVV10's.", "the path's start": "Si81 5.12 12.29 12.77; O105 5.07 11.70 14.30; H109 4.24 11.33 14.68; Mn113 6.35 11.60 16.11; C114 8.48 12.09 17.35; C115 8.74 11.38 16.15; C116 8.32 12.19 15.06; C117 7.79 13.41 15.60; C118 7.89 13.33 17.01; H119 8.67 11.74 18.35; H120 9.19 10.40 16.07; H121 8.39 11.93 14.02; H122 7.37 14.23 15.04; H123 7.57 14.09 17.71; C124 3.64 9.78 16.14; C125 4.82 9.24 16.68; C126 5.40 10.19 17.56; C127 4.55 11.35 17.55; C128 3.47 11.08 16.68; H129 2.95 9.29 15.47; H130 5.21 8.24 16.50; H131 6.20 9.99 18.26; H132 4.62 12.19 18.23; H133 2.64 11.74 16.47", "the saddle": "Si81 5.12 12.21 12.82; O105 5.10 11.56 14.30; H109 4.16 11.10 15.01; Mn113 6.31 11.83 15.95; C114 8.30 12.16 17.35; C115 8.65 11.43 16.19; C116 8.42 12.26 15.06; C117 7.92 13.51 15.54; C118 7.85 13.44 16.95; H119 8.36 11.80 18.37; H120 9.03 10.42 16.15; H121 8.56 11.98 14.03; H122 7.60 14.35 14.93; H123 7.50 14.22 17.61; C124 3.44 10.61 16.08; C125 4.46 9.77 16.65; C126 5.20 10.53 17.56; C127 4.60 11.85 17.63; C128 3.51 11.87 16.78; H129 2.56 10.24 15.58; H130 4.66 8.74 16.39; H131 6.01 10.17 18.18; H132 4.91 12.64 18.29; H133 2.87 12.72 16.58", "the path's end": "Si81 5.09 12.16 12.83; O105 5.05 11.41 14.23; H109 3.06 10.18 15.17; Mn113 6.08 11.60 15.84; C114 7.79 11.94 17.36; C115 8.38 11.29 16.25; C116 8.35 12.20 15.15; C117 7.74 13.40 15.59; C118 7.39 13.24 16.96; H119 7.71 11.54 18.36; H120 8.79 10.29 16.22; H121 8.64 11.96 14.14; H122 7.51 14.26 14.98; H123 6.93 13.99 17.58; C124 3.14 10.06 16.26; C125 4.32 9.27 16.70; C126 5.06 10.01 17.56; C127 4.42 11.32 17.72; C128 3.30 11.36 16.96; H129 2.20 9.57 16.55; H130 4.53 8.26 16.37; H131 5.94 9.68 18.09; H132 4.77 12.10 18.39; H133 2.62 12.19 16.86"}, "notes_on_the_results": {"doubts": ["The total spin changes between the reactants apart and the adsorbed complex. The crossing between the spin states wasn't calculated, and may lie higher or slow the step."]}, "run_times": ["search for the step's paths with the learned potential PET-MAD and D3(BJ) (133 atoms): 10,682 s on 16 vCPUs (AMD EPYC).", "first guesses at the step's saddles with the learned potential PET-MAD and D3(BJ) (133 atoms): 484 s on 16 vCPUs (AMD EPYC).", "searches for saddles and their ends with a learned potential, and not DFT, 3 runs (133 atoms): 35 to 124 s each on one shared H100.", "turning groups about their bonds, with no energies: 4 s on 4 vCPUs (AMD EPYC).", "relaxations with a learned potential, and not DFT, 2 runs (122 to 133 atoms): 41 to 58 s each on one shared H100.", "checks of the proposed structures with the learned potential PET-MAD and D3(BJ), 2 runs (133 atoms): 96 to 724 s each on 8 vCPUs (AMD EPYC).", "r²SCAN+rVV10 relaxation in our DFT code, with the learned potential PET-MAD choosing the steps, 14 runs (112 to 133 atoms): 32 to 2,284 s each on 16 vCPUs (AMD EPYC, Intel Xeon).", "r²SCAN+rVV10 single point in our DFT code, with a search for lower electronic states, 17 runs (112 to 133 atoms): 43 to 683 s each on 16 vCPUs (AMD EPYC, AMD EPYC 9755, Intel Xeon).", "r²SCAN+rVV10 relaxation of a molecule in our DFT code, with the learned potential PET-MAD choosing the steps (21 atoms): 419 s on 16 vCPUs (AMD EPYC).", "r²SCAN+rVV10 single point of a molecule in our DFT code, with a search for lower electronic states (21 atoms): 56 s on 16 vCPUs (AMD EPYC).", "r²SCAN+rVV10 search for saddles and their ends in our DFT code, with the learned potential PET-MAD choosing the steps (133 atoms): 13,266 s on 16 vCPUs (Intel Xeon).", "search for the lowest product with the learned potential PET-MAD and D3(BJ) (133 atoms): 620 s on 16 vCPUs (AMD EPYC).", "r²SCAN+rVV10 relaxation of a molecule in our DFT code, with the learned potential PET-MAD choosing the steps, 2 runs (11 atoms): 18 to 26 s each on 8 vCPUs (AMD EPYC).", "r²SCAN+rVV10 single point of a molecule in our DFT code, with a search for lower electronic states, 2 runs (11 atoms): 28 to 42 s each on 8 vCPUs (AMD EPYC).", "rev-vdW-DF2 single point in our DFT code, with a search for lower electronic states, 2 runs (112 to 122 atoms): 30 to 410 s each on 16 vCPUs (AMD EPYC, Intel Xeon).", "RPBE single point in our DFT code, with a search for lower electronic states, 2 runs (112 to 122 atoms): 18 to 52 s each on 16 vCPUs (AMD EPYC).", "HSE06-D3(BJ) single point in our DFT code, with a search for lower electronic states (122 atoms): 18 s on one H100.", "ωB97M-V single point in our DFT code, with a search for lower electronic states (122 atoms): 43 s on one H100.", "rev-vdW-DF2 single point of a molecule in our DFT code, with a search for lower electronic states (21 atoms): 38 s on 16 vCPUs (AMD EPYC).", "RPBE single point of a molecule in our DFT code, with a search for lower electronic states (21 atoms): 91 s on 16 vCPUs (Intel Xeon).", "HSE06-D3(BJ) single point of a molecule in our DFT code, with a search for lower electronic states (21 atoms): 12 s on one H100.", "rev-vdW-DF2 single point of a molecule in our DFT code, with a search for lower electronic states (11 atoms): 26 s on 8 vCPUs (AMD EPYC 9755).", "RPBE single point of a molecule in our DFT code, with a search for lower electronic states (11 atoms): 9 s on 8 vCPUs (AMD EPYC).", "HSE06-D3(BJ) single point of a molecule in our DFT code, with a search for lower electronic states (11 atoms): 20 s on 8 vCPUs (AMD EPYC).", "HSE06-D3(BJ) single point in our DFT code, with a search for lower electronic states (112 atoms): 16 s on one H200.", "rev-vdW-DF2 single points on 4 structures in our DFT code, with a search for lower electronic states (133 atoms): 866 s on 16 vCPUs (Intel Xeon).", "RPBE single points on 4 structures in our DFT code, with a search for lower electronic states (133 atoms): 299 s on 16 vCPUs (AMD EPYC).", "HSE06-D3(BJ) single points on 4 structures in our DFT code, with a search for lower electronic states (133 atoms): 71 s on one H100.", "r²SCAN+rVV10 force constants by finite differences in our DFT code, 6 runs (21 to 133 atoms): 131 to 2,723 s each on 16 vCPUs (AMD EPYC, AMD EPYC 9755, Intel Xeon).", "r²SCAN+rVV10 force constants by finite differences in our DFT code (11 atoms): 326 s on 8 vCPUs (AMD EPYC 9755).", "single points of a molecule or a capped cluster in HSE06-D3(BJ), ωB97M-V, r²SCAN+rVV10, in a triple-zeta basis, in our DFT code, 3 runs (6 to 27 atoms): 5 to 469 s each on 8 vCPUs (AMD EPYC, AMD EPYC 9755)."]}